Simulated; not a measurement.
{"formula": "Li5NpSe5", "space_group": "C2/m", "property": "relaxed structure and formation energy", "method": {"name": "r²SCAN", "program": "dft", "known_error": "On compounds of Pa to Cm in our tests, with or without rVV10, it missed over 50 measured formation enthalpies by 0.07 to 0.08 eV per atom and 147 volumes by 2.2% on average."}, "notes": ["The values with spin–orbit coupling rest on a further run, with no atom moved and the spins started along c. All the others leave it out. With Pa to Cm we haven't tested the coupling's effect on the formation energy against measurement, and it can differ much between functionals and between programs.", "The hull is built from a list of measured and predicted phases of these elements, in the same method. Most of those were relaxed by a learned potential and then loosely by DFT, which in a few left the potential's cell as it was.", "In our tests the cohesive energies of Th to Cm missed by up to 1 eV per atom.", "A label such as Li1 counts that element's sites, in the structure's order.", "The formation energy is relative to bcc Li, α-Np and trigonal Se.", "Our list of phases has no other structure of this formula, so none was compared.", "A partly filled 5f shell has several states in r²SCAN, and a calculation can end in one that is up to 0.1 eV per atom above the lowest, with another gap and another ranking of the magnetic orders.", "The moments on neptunium are the spins alone, without the orbital moment, which opposes the spin and is usually as large or larger. The real moments on neptunium, and their order, may be quite different, or they may vanish.", "Neptunium has no stable isotope, so this crystal is radioactive.", "r²SCAN can choose the wrong magnetic order, or give one to a crystal that really has none."], "values": {"formation_energy_eV_per_atom": -1.346, "energy_above_hull_meV_per_atom": 92, "cohesive_energy_eV_per_atom": 3.61, "band_gap_eV": 0.63, "gap_is_direct": false, "least_direct_gap_eV": 0.71, "density_g_per_cm3": 4.38, "volume_Å3_per_atom": 23.0, "magnetic_order": "antiferromagnetic", "kind_of_order_is_decided_in_this_method": true, "net_moment_μB_per_formula_unit": 0.0, "formation_energy_with_spin_orbit_eV_per_atom": -1.352, "band_gap_with_spin_orbit_eV": 0.57, "dimensions_of_bonding": 3, "is_polar": false, "nearest_neighbours_Å": {"Li–Se": 2.53, "Np–Se": 2.7}, "neighbours": {"Li1": "4 Se (2 at 2.53 and 2 at 2.89 Å, the nearest two 180° apart) [LiSe₄ square, uneven bonds]", "Li2": "5 Se (1 at 2.57, 2 at 2.73 and 2 at 2.79 Å) [LiSe₅ square pyramid]", "Li3": "5 Se at 2.58 to 2.86 Å [LiSe₅ square pyramid]", "Np": "6 Se (2 at 2.70, 2 at 2.73 and 2 at 2.77 Å) [NpSe₆ octahedron]", "Se1": "4 Li (2 at 2.73 and 2 at 2.86 Å) and 2 Np at 2.77 Å", "Se2": "5 Li at 2.53 to 2.81 Å and 1 Np at 2.73 Å", "Se3": "1 Np at 2.70 Å and 5 Li (2 at 2.73, 2 at 2.79 and 1 at 2.89 Å)"}, "shortest_distances_of_other_pairs_Å": {"Li–Li": 3.41, "Li–Np": 3.74}, "lowest_mixture_of_other_formulas": [{"formula": "Li2Se", "space_group": "Fm-3m", "share_of_atoms": 0.682, "formation_energy_eV_per_atom": -1.429, "structure_is_from": "the Materials Project"}, {"formula": "NpSe3", "space_group": "P2_1/m", "share_of_atoms": 0.182, "formation_energy_eV_per_atom": -1.282, "structure_is_from": "the Materials Project"}, {"formula": "NpSe2", "space_group": "Pbcm", "share_of_atoms": 0.136, "formation_energy_eV_per_atom": -1.69, "structure_is_by_analogy": true}], "energy_above_that_mixture_meV_per_atom": 92}, "structure": {"cell": {"a": 12.639, "b": 5.543, "c": 7.695, "beta": 110.18}, "sites": [["Li", "2a", 0, 0, 0], ["Li", "4i", 0.3131, 0, 0.1882], ["Li", "4i", 0.3137, 0, 0.6314], ["Np", "2c", 0, 0, 0.5], ["Se", "2d", 0, 0.5, 0.5], ["Se", "4i", 0.1507, 0, 0.318], ["Se", "4i", 0.1711, 0, 0.8293]], "relaxed_in": "r²SCAN", "before_relaxation": {"source": "a guess, made by putting other elements into a known structure and scaling its cell", "space_group": "C2/m", "cell": {"a": 13.05, "b": 5.616, "c": 7.862, "beta": 110.59}, "sites": [["Li", "2a", 0, 0, 0], ["Li", "4i", 0.2872, 0, 0.1593], ["Li", "4i", 0.3123, 0, 0.6374], ["Np", "2c", 0, 0, 0.5], ["Se", "2d", 0, 0.5, 0.5], ["Se", "4i", 0.1481, 0, 0.3193], ["Se", "4i", 0.1681, 0, 0.8225]]}}, "notes_on_the_results": {"notes": ["DFT reaches this structure both by itself and after a learned potential has taken the relaxation's first steps. No distortion of lower symmetry was looked for, except any that an order of spins or orbitals brings, so the crystal may be unstable against one.", "Through its 4 Se, Li1 shares edges with 2 Li and 2 Np, and corners with 12 Li (Li–Se–Li 96 to 176°). Through its 5 Se, Li2 shares edges with 6 Li and 2 Np, and corners with 7 Li (Li–Se–Li 96 to 180°) and 2 Np. Through its 5 Se, Li3 shares edges with 5 Li and 3 Np, and corners with 9 Li (Li–Se–Li 99 to 180°). Through its 6 Se, Np shares edges with 12 Li, and corners with 4 Li and 2 Np (Np–Se–Np 180°).", "Its gap is called direct or indirect in the zone of the magnetic cell, which is twice as large as the crystal's primitive cell and folds its bands. r²SCAN puts the filled 5f levels of neptunium too high and the empty ones too low, so the real gap may be much wider than r²SCAN's.", "Spin–orbit coupling changes the gap by at most a third, and on average narrows the direct gaps by under a third of the least one, so the bands are taken not to be inverted by it.", "A run with spin–orbit coupling can settle in several states, so it was started both afresh and from the saved density of a run without the coupling. The start from the density gives the values with the coupling, since it ended 25 meV per Np atom below the fresh start, which had a gap of 0.44 eV. These starts can't rule out a still lower state. Each run that read the density was on the DFT code, and its time includes a repeat of the run that saved it."]}, "run_times": {"relaxation_and_ground_state": ["The learned potential PET-OMat, first guess at the structure, which DFT may not use (11 atoms): 12 s on 4 vCPUs (Intel Xeon).", "r²SCAN single point, 7 runs (11 atoms): from 11 s (72 k-points, light settings) to 92 s (100 k-points, spin-polarised, light settings) on 4 vCPUs, summing to 5.5 min.", "r²SCAN single point, 10 runs (spin-polarised): from 14 s (22 atoms, 36 k-points, light settings) to 2.2 min (22 atoms, 98 k-points) on 16 vCPUs (Intel Xeon), summing to 8.2 min.", "r²SCAN relaxation, 2 runs (11 atoms, spin-polarised, 7 steps): 95 s (36 k-points) and 99 s (72 k-points) on 16 vCPUs (Intel Xeon).", "r²SCAN single point with band energies, 4 runs (22 atoms, spin-polarised): from 30 s (30 k-points, bands at 11 k-points) to 2.6 min (98 k-points, bands at 35 k-points) on 16 vCPUs (Intel Xeon), summing to 7.3 min.", "r²SCAN+SOC single point with band energies, 4 runs (22 atoms, 30 k-points): from 5.1 min (bands at 11 k-points) to 57 min (with a search for the band edges over many further k-points) on 16 vCPUs (Intel Xeon), summing to 2.0 h.", "Together these used 38 vCPU-hours."]}}